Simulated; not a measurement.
{"formula": "HgCdO2", "space_group": "C2/m", "property": "Seebeck coefficient against doping and temperature", "of": {"carriers": "electrons"}, "method": {"name": "Boltzmann equation at a constant relaxation time, on r²SCAN's bands with spin–orbit coupling", "program": "The DFT code and BoltzTraP2 26.3.1", "known_error": "In our tests on 18 doped crystals with gaps under 1 eV in r²SCAN, it missed 76 measured coefficients by 24 μV/K in the median, and nine in ten by under 100."}, "notes": ["BoltzTraP2 interpolated the bands from 480 k-points that symmetry leaves distinct, and misses further points near the edges by about 1 meV.", "Each mass is that of one parabolic band with as many electrons and the same conductivity or Seebeck coefficient. Those are of the electrons alone, and count the undoped crystal's own among them.", "The values without an axis are for grains of all orientations side by side. In so low a symmetry the axes are the conductivity's principal ones, which are found anew at each doping and temperature.", "While one sign of carrier conducts, the coefficient depends on how the relaxation time changes with energy, and not on its length. The second set of values has scattering in proportion to the density of states, which in doped crystals missed measurements by more, nearly always falling short, and sometimes had the wrong sign.", "The highest power factor is sought among the dopings of 10¹⁷ to 10²¹ per cm³ that give the coefficient the carriers' own sign, and leave the Fermi level within 0.5 eV of the gap.", "Doping only moves the Fermi level in the static crystal's bands, which is crude at 10²¹ per cm³. Phonon drag and polarons are left out, and whether the crystal can be so doped or so heated isn't calculated.", "The remaining notes are on the crystal's structure and ground state.", "The gap of an oxide of Zn, Cd, In or tetravalent Sn in r²SCAN is often half the real one."], "caution": "Some of these results are doubtful; see the notes after them.", "structure": {"cell": {"a": 6.043, "b": 3.476, "c": 6.297, "beta": 101.27}, "sites": [["Hg", "2a", 0, 0, 0], ["Cd", "2d", 0, 0.5, 0.5], ["O", "4i", 0.129, 0, 0.3139]], "relaxed_in": "r²SCAN", "starting_structure": "a calculated one from the Materials Project"}, "values": {"net_doping_per_cm3": [1e+18, 1e+19, 1e+20, 1e+21], "seebeck_coefficient_microvolt_per_K": {"300 K": [-377, -189, -56, null], "600 K": [-467, -272, -106, null], "900 K": [-464, -324, -145, null]}, "seebeck_coefficient_with_scattering_by_density_of_states_microvolt_per_K": {"300 K": [-329, -148, -35, null], "600 K": [-419, -226, -71, null], "900 K": [-460, -275, -102, null]}, "seebeck_coefficient_by_axis_microvolt_per_K": {"best conducting": {"300 K": [-378, -190, -57, null], "600 K": [-468, -274, -107, null], "900 K": [-471, -325, -147, null]}, "second": {"300 K": [-376, -187, -54, null], "600 K": [-464, -269, -102, null], "900 K": [-457, -319, -141, null]}, "third": {"300 K": [-379, -190, -57, null], "600 K": [-469, -274, -106, null], "900 K": [-459, -325, -146, null]}}, "conductivity_over_relaxation_time_1e18_per_ohm_m_s": {"300 K": [0.073, 0.72, 6.9, null], "600 K": [0.071, 0.7, 6.8, null], "900 K": [0.08, 0.69, 6.6, null]}, "conductivity_over_relaxation_time_by_axis_1e18_per_ohm_m_s": {"best conducting": {"300 K": [0.11, 1.1, 10, null], "600 K": [0.1, 1.0, 10, null], "900 K": [0.12, 1.0, 9.9, null]}, "second": {"300 K": [0.065, 0.64, 5.9, null], "600 K": [0.062, 0.61, 5.7, null], "900 K": [0.068, 0.59, 5.6, null]}, "third": {"300 K": [0.047, 0.47, 4.6, null], "600 K": [0.046, 0.46, 4.5, null], "900 K": [0.053, 0.45, 4.4, null]}}, "undoped_seebeck_coefficient_microvolt_per_K": {"600 K": -414, "900 K": -261}, "undoped_seebeck_coefficient_with_scattering_by_density_of_states_microvolt_per_K": {"600 K": -824, "900 K": -547}, "undoped_seebeck_coefficient_by_axis_microvolt_per_K": {"best conducting": {"600 K": -460, "900 K": -293}, "second": {"600 K": -362, "900 K": -237}, "third": {"600 K": -384, "900 K": -224}}, "undoped_conductivity_over_relaxation_time_1e18_per_ohm_m_s": {"600 K": 0.0007, "900 K": 0.033}, "undoped_conductivity_over_relaxation_time_by_axis_1e18_per_ohm_m_s": {"best conducting": {"600 K": 0.001, "900 K": 0.047}, "second": {"600 K": 0.00064, "900 K": 0.029}, "third": {"600 K": 0.00047, "900 K": 0.022}}, "undoped_carriers_of_each_sign_per_cm3": {"600 K": 7700000000000000.0, "900 K": 3.7e+17}, "fermi_level_above_the_conduction_band_bottom_eV": {"300 K": [-0.05, 0.02, 0.19, null], "600 K": [-0.15, -0.02, 0.17, null], "900 K": [-0.27, -0.09, 0.15, null]}, "conductivity_mass_in_electron_masses": {"300 K": [0.39, 0.39, 0.41, null], "600 K": [0.4, 0.4, 0.42, null], "900 K": [0.41, 0.41, 0.43, null]}, "seebeck_mass_in_electron_masses": {"300 K": [0.4, 0.41, 0.41, null], "600 K": [0.41, 0.41, 0.41, null], "900 K": [0.41, 0.41, 0.42, null]}, "highest_power_factor_over_relaxation_time_1e10_W_per_m_K2_s": {"300 K": 2.8, "600 K": 7.7, "900 K": 14}, "doping_at_that_power_factor_per_cm3": {"300 K": 2e+19, "600 K": 6e+19, "900 K": 1e+20}, "seebeck_coefficient_at_that_power_factor_microvolt_per_K": {"300 K": -132, "600 K": -134, "900 K": -135}, "gap_of_these_bands_eV": 0.99}, "ground_state": {"method": "r²SCAN", "program": "dft", "energy_above_hull_meV_per_atom": 0, "magnetic_order": "none"}, "notes_on_the_results": {"notes": ["The undoped crystal's own electrons and holes change the coefficient by 10 μV/K or more up to 10¹⁸ per cm³ at 900 K, and the second set's often at heavier doping and lower temperature too. Those values hang on the gap, and on giving electrons and holes the same relaxation time. r²SCAN usually makes a gap too narrow. HSE06 gives these bands a gap of 1.97 eV.", "The bands have a gap of 0.99 eV, against a gap of 0.95 eV without spin–orbit coupling.", "Within 0.3 eV of their bottom, the conduction bands have minima at Γ (one valley).", "The undoped values hang on the gap, and the coefficient above all on the assumption that electrons and holes have the same relaxation time. At 600 K they hold only for a perfect crystal, since a real one's defects can outnumber so few carriers. At 600 K the coefficient can be tens of μV/K off, since the sums count no state over 18 kT from the Fermi level. At 300 K the gap is too wide for the sums to give them.", "A null Seebeck coefficient at one doping is where the Fermi level would lie over 0.5 eV beyond the gap, which wasn't calculated."]}, "run_times": {"this_property": ["r²SCAN+SOC single point with band energies, 3 runs (4 atoms, 288 k-points): from 9 s (bands at 54 k-points) to 26 s (bands at 294 k-points) on 16 vCPUs, summing to 54 s.", "BoltzTraP2, band interpolation and Boltzmann transport (4 atoms, 5 bands, 480 irreducible k-points): 10 s on 4 vCPUs (Intel Xeon).", "BoltzTraP2, band interpolation and search for valleys (4 atoms, 5 bands, 480 irreducible k-points): 8 s on 4 vCPUs (Intel Xeon).", "Together these used 16 vCPU-minutes."]}}